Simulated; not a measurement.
{"formula": "Sm2MgGe2", "space_group": "P4/mbm", "property": "electric field gradients and quadrupole couplings", "method": {"name": "r²SCAN", "program": "our DFT code", "known_error": "In our tests on 74 crystals, 83 quadrupole couplings of various elements lay typically 10% from the measured ones, and within 25% four times in five, though small ones can be far off."}, "notes": ["The gradients are for atoms at rest. Vzz is the tensor's principal value of largest size. A coupling is the size of eQVzz/h, for the isotope's tabulated quadrupole moment Q (Stone, IAEA, INDC(NDS)-0833, 2021).", "In our tests on five metals of lanthanides with 4f in the core, each relaxed in both codes, our DFT code's and VASP's gradients at atoms other than the lanthanide and Pt differed by up to a quarter, and small ones and their asymmetries by more.", "Any hyperfine field from the 4f moments of Sm is left out.", "The remaining notes are on the crystal's structure and ground state.", "Sm is calculated as trivalent, with its 4f electrons held in the core, so their moment and levels are left out. Its PAW file is pslibrary's, regenerated with an added f projector that was set by agreement with VASP."], "caution": "Some of these results are doubtful; see the notes after them.", "values": {"sites": {"Sm": {"Vzz_1e21_V_per_m2": null}, "Mg": {"Vzz_1e21_V_per_m2": -0.39, "asymmetry": 0.0, "Vzz_axis": "along c", "isotope": "25Mg", "quadrupole_coupling_size_MHz": 1.9, "highest_NQR_line_MHz": 0.569}, "Ge": {"Vzz_1e21_V_per_m2": 9.13, "asymmetry": 0.95, "isotope": "73Ge", "quadrupole_coupling_size_MHz": 43.3, "highest_NQR_line_MHz": 6.65}}}, "structure": {"cell": {"a": 7.378, "c": 4.324}, "sites": [["Sm", "4g", 0.1785, 0.6785, 0], ["Mg", "2b", 0, 0, 0.5], ["Ge", "4h", 0.3791, 0.8791, 0.5]], "relaxed_in": "r²SCAN", "starting_structure": "a calculated one from the Materials Project"}, "ground_state": {"method": "r²SCAN", "program": "our DFT code", "energy_above_hull_meV_per_atom": 0, "magnetic_order_without_4f_moments": "none"}, "notes_on_the_results": {"notes": ["In 10²¹ V/m², Vzz comes out as +6.43 (asymmetry 0.83) at Sm. That isn't given as a value, since the 4f electrons are frozen as a round shell, which leaves out their own gradient.", "At Ge, a coarser mesh of k-points may change the gradient by up to a quarter, or by 0.04 × 10²¹ V/m² where it is small.", "Where the asymmetry is near 1, Vzz's sign and axis say little."]}, "run_times": {"this_property": ["Our DFT code, r²SCAN single point with electric field gradients (10 atoms, 1,664 k-points): 12 s on 16 vCPUs (AMD EPYC).", "Our DFT code, r²SCAN single point with electric field gradients (10 atoms, 784 k-points): 20 s on 4 vCPUs (AMD EPYC).", "Together these used 4.5 vCPU-minutes."]}}